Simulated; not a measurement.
{"fragment": "SiBr3N(CH3)2", "formula": "SiC2H6NBr3", "face": "HfSi(210)", "about": "Part of a network of reactions for the thermal atomic layer deposition of HfSi on itself. The slab was cut from the crystal at rev-vdW-DF2's lattice (a = 6.878, b = 3.778, c = 5.234 Å), and is 6.0 Å thick, with its lowest 42% of atoms held and Si outermost. In rev-vdW-DF2 it had the lowest surface energy of 39 endings of 9 low-index faces that aren't polar, each in its smallest cell, at chemical potentials midway between those of the film's equilibria with its two neighbouring solids. In rev-vdW-DF2's tests of this slab with Cl, CO and an adatom, a finer k-mesh than the energies' moved an energy of adsorption by up to 0.004 eV (0.2%), a wider cell (where the site was the same) by 0.009 eV (0.5%), and more held layers by 0.07 eV (4.1%), where the percentages are of those energies' mean size.", "method": "Plane-wave PAW DFT. rev-vdW-DF2 made the structures and vibrations, from starts that learned potentials proposed, and r²SCAN+rVV10, optB88-vdW and RPBE are single points on those structures. optB88-vdW is close kin to rev-vdW-DF2, so their agreement shows little, and RPBE has no dispersion, so it binds large fragments too weakly. A star marks what is adsorbed. Each fragment is alone in its cell on a clean face, where a film that grows is crowded and rough. Energies are electronic, with no zero-point energy unless they say so. The slab is Hf24Si24, with its lowest 20 atoms held, in a cell of 1.07 nm² by 25 Å, with a dipole correction. Its k-mesh is 2×2 shifted for structures and 3×3 for energies, which are extrapolated from a Gaussian smearing of 0.2 eV. Each energy had a search for lower electronic states. rev-vdW-DF2's also tested for a magnet, and the other methods have spin only where it found one. Free molecules and solids were relaxed in rev-vdW-DF2 too, in cells and meshes of their own, and each method has one cutoff for them and the slab. Atoms count as bonded within 1.22 times the sum of their covalent radii plus 0.1 Å, and hollows of different stacking aren't told apart. Wavenumbers are with the slab held still, so by the reduced mass the stretch of a bond to one of its atoms is too low, by up to about half where that atom is much the lighter.", "search": "The learned potential PET-MAD relaxed 112 starts, which were made by bringing the free molecule down onto the face, so a form that lies behind a barrier isn't among them. It then tried 96 changes to the lowest. Another learned potential relaxed 144 more starts. DFT relaxed 5 of the proposed structures.", "known_errors": ["Against 9 binding energies of H, O and small molecules on Ru, Rh and Ir, derived from measurements, the mean absolute error was 0.33 eV (29% of the mean size) in rev-vdW-DF2, 0.49 (43%) in r²SCAN+rVV10, 0.33 (29%) in optB88-vdW and 0.29 (25%) in RPBE. In rev-vdW-DF2, all of them were too strong. RPBE's error is mostly that of NH₃ and two alkanes, which it binds too weakly or not at all. In rev-vdW-DF2, 7 differences between them of over 0.2 eV (0.61 on average) were 25% off, and 100% had the right sign. So rev-vdW-DF2 missed our pass mark (0.2 eV and 25%, with differences under 50% off and 85% right in sign). Trends between faces are barely tested. No measured case had a halogen, a precursor or a large ligand, or was on Mo or a compound.", "A random 75 early fragments were searched again, about three times as hard and from another seed. In rev-vdW-DF2 that found a state over 0.1 eV lower (3% of a mean formation energy) in 6 of them, by at most 0.8 eV. The larger ones among them had had about 50 to 65 starts on PET-MAD, where later ones have 112."], "first_starts_that_became_something_else_on_PET-MAD": {"SiBr2N(CH3)2* + Br*": 1}, "adsorption_energy_eV": {"reaction": "SiBr3N(CH3)2(g) → SiBr3N(CH3)2*", "rev-vdW-DF2": -1.12, "r²SCAN+rVV10": -1.15, "optB88-vdW": -1.23, "RPBE": 0.17, "range": "1.40 eV, 153% of their mean size (0.11 eV without RPBE)", "signs": "differ, but only by RPBE's"}, "formation_energy_eV": {"reaction": "2 CH4(g) + NH3(g) + SiH4(g) + 3 HBr(g) → SiBr3N(CH3)2* + 6 H2(g)", "rev-vdW-DF2": -2.07, "r²SCAN+rVV10": -2.0, "optB88-vdW": -2.3, "RPBE": 0.09, "range": "2.39 eV, 148% of their mean size (0.30 eV without RPBE)", "signs": "differ, but only by RPBE's"}, "desorption": {"about": "Whole, by detailed balance with an ideal gas, assuming that every collision sticks with no barrier, on 15 sites a nm². It may react sooner. The adsorbate's atoms vibrate harmonically on a rigid slab, with imaginary modes and those under 50 cm⁻¹ raised to that, which understates the entropy of what is loosely bound.", "°C": [200, 300, 400], "rev-vdW-DF2_zero_point_change_on_adsorbing_eV": -0.0, "free_energy_of_adsorption_at_10_Pa_eV": {"rev-vdW-DF2": [0.28, 0.55, 0.83], "r²SCAN+rVV10": [0.24, 0.52, 0.8], "optB88-vdW": [0.16, 0.44, 0.72]}, "log10_rate_constant_per_s": {"rev-vdW-DF2": [6.6, 8.5, 9.8], "r²SCAN+rVV10": [6.3, 8.2, 9.6], "optB88-vdW": [5.4, 7.5, 9.0], "range": [1.2, 1.0, 0.8]}, "unbound_at_this_structure_or_too_weakly_bound_for_a_rate_in": ["RPBE"]}, "in_rev-vdW-DF2": {"bonded": "Br to 1 Hf", "bonds_to_the_slab_Å": {"Br11–Hf(s)": [2.85]}, "own_bonds_Å": {"C1–N5": 1.46, "N5–C6": 1.46, "N5–Si10": 1.7, "Si10–Br11": 2.29, "Si10–Br12": 2.24, "Si10–Br13": 2.24}, "bader_charge_e": -0.13, "bader_charges_e": {"C1": 0.33, "N5": -1.49, "C6": 0.35, "Si10": 2.58, "Br11": -0.65, "Br12": -0.65, "Br13": -0.67}, "work_function_eV": {"clean": 4.4, "with_it": 3.86}, "d_band_centre_of_the_bonded_atoms_when_clean_eV": 1.36, "largest_move_of_a_slab_atom_Å": 0.07, "wavenumbers_cm-1": "16 22 32 43 47 59 81 100 118 124 134 142 175 197 234 269 288 387 425 466 687 980 1049 1063 1110 1148 1274 1384 1404 1418 1426 1432 1455 2810 2879 2929 2939 3024 3033", "poses_and_their_eV_above_it_on_the_structures_mesh": [["Br to 1 Hf", 0.0], ["Br to 1 Hf (×2)", 0.02], ["N to 1 Hf; Br to 1 Hf", 0.1], ["Br to 1 Hf (×2)", 0.11]], "structure_Å": "C1 0.00 0.00 3.33; H2 0.59 -0.18 4.24; H3 0.61 -0.28 2.45; H4 -0.88 -0.66 3.35; N5 -0.39 1.40 3.23; C6 0.75 2.31 3.18; H7 1.40 2.06 2.32; H8 1.36 2.23 4.10; H9 0.42 3.35 3.05; Si10 -1.99 1.91 3.44; Br11 -3.43 0.41 2.46; Br12 -2.66 1.95 5.58; Br13 -2.37 3.92 2.54; Hf(s) -3.10 0.48 -0.37"}, "run_times": ["a search for a fragment's poses with the learned potential PET-MAD (61 atoms): 673 s on 16 vCPUs (Intel Xeon).", "relaxations with a learned potential, and not DFT (61 atoms): 68 s on one shared H100.", "rev-vdW-DF2 relaxation of a slab, 6 runs (48 to 61 atoms): 69 to 198 s each on 16 vCPUs (AMD EPYC, Intel Xeon).", "rev-vdW-DF2 single point on a slab, with a search for lower electronic states, 4 runs (48 to 61 atoms): 46 to 482 s each on 16 vCPUs (AMD EPYC, Intel Xeon).", "r²SCAN+rVV10 single point on a slab, with a search for lower electronic states, 2 runs (48 to 61 atoms): 94 to 148 s each on 16 vCPUs (AMD EPYC).", "optB88-vdW single point on a slab, with a search for lower electronic states, 2 runs (48 to 61 atoms): 55 to 92 s each on 16 vCPUs (AMD EPYC, Intel Xeon).", "RPBE single point on a slab, with a search for lower electronic states, 2 runs (48 to 61 atoms): 33 to 38 s each on 16 vCPUs (AMD EPYC, Intel Xeon).", "rev-vdW-DF2 force constants of an adsorbate by finite differences in the DFT code, 3 runs (61 atoms): 271 to 542 s each on 16 vCPUs (AMD EPYC, Intel Xeon)."]}